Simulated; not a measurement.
{"formula": "Sr3SnCl8", "space_group": "I4/mmm", "property": "refractive index and optical absorption", "method": {"name": "r²SCAN+rVV10 by independent particles, moved to HSE06's gap, without excitons, local fields, phonons or spin–orbit coupling", "program": "dft", "known_error": "In our tests on 54 crystals with direct gaps over 1.2 eV, it missed the refractive index measured below the gap by 3% on average, while Abbe numbers were about a quarter too high, and absorption near the edge was often only half the measured."}, "notes": ["The onsets rest on HSE06's gap, which is too narrow in such halides, and leave out excitons, which lower a real edge and so take back part of that error. In our tests on five, that gap lay from 1.5 eV under the measured edge of absorption to 0.3 above it.", "Coordinates of k are in the reciprocal axes of the conventional cell.", "The remaining notes are on the crystal's structure and ground state.", "The gap of a halide in r²SCAN+rVV10 is typically 25 to 35% too narrow, by our tests.", "With spin–orbit coupling a gap in r²SCAN+rVV10 is usually too narrow, so it needn't be nearer the real one than the gap without."], "caution": "Some of these results are doubtful; see the notes after them.", "structure": {"cell": {"a": 6.927, "c": 13.853}, "sites": [["Sr", "2a", 0, 0, 0], ["Sr", "4d", 0, 0.5, 0.25], ["Sn", "2b", 0, 0, 0.5], ["Cl", "16m", 0.2487, 0.2487, 0.3756]], "relaxed_in": "r²SCAN+rVV10", "starting_structure": "a calculated one, made by putting other elements into a structure from the Materials Project or the Crystallography Open Database and relaxing it with the learned potential PET-OMat"}, "values": {"refractive_index_at_long_wavelengths": 1.84, "electronic_permittivity": 3.4, "refractive_index_at_589_nm": 1.89, "birefringence_at_long_wavelengths": 0.001, "birefringence_at_589_nm": 0.002, "abbe_number": 27, "onset_of_direct_absorption_at_1_per_μm_eV": 5.06, "onset_above_band_gap_eV": 0.4, "onset_of_direct_absorption_at_10_per_μm_eV": 5.06, "direct_absorption_at_589_nm_per_μm": 0, "efficiency_of_an_ideal_solar_cell_0.5_μm_thick_by_direct_absorption_percent": 0.0}, "ground_state": {"method": "r²SCAN+rVV10", "program": "dft", "energy_above_hull_meV_per_atom": 25, "magnetic_order": "none"}, "notes_on_the_results": {"notes": ["Every transition is moved up by 0.66 eV, which makes the least direct gap 5.06 eV, as in HSE06. The band gap in HSE06 is 4.66 eV, and without phonons nothing is absorbed between the two.", "The transition across r²SCAN+rVV10's least direct gap, at the zone-boundary point k = (0.5, 0, 0.5), is allowed: its Kane energy 2|p|²/m is 2.24 eV, as a mean over polarisations (3.3 across c and 0.05 along c).", "Some polarisation reaches 1 per μm at 5.06 eV, and at 5.34 eV all of them do, a spread of 0.28 eV. By axis, it is first reached at 5.06 eV across c and 5.34 eV along c.", "Up to 12 eV, the mean ε₂, smoothed by 0.1 eV, has peaks of 5.1 at 5.5 eV, 3.4 at 7.7 eV and 5.1 at 9.5 eV.", "Spin–orbit coupling, which is left out, narrows the least direct gap by 0.11 eV, and may move the onsets by as much."]}, "run_times": {"this_property": ["HSE06 single point with band energies (12 atoms, 16 k-points, bands at 4 k-points): 16 s on 16 vCPUs (AMD EPYC).", "r²SCAN+rVV10 single point with independent-particle optics (12 atoms, 75 k-points, 125 bands, k·p interpolation between the k-points): 23 s on 4 vCPUs (AMD EPYC).", "r²SCAN+rVV10 single point with independent-particle optics (12 atoms, 75 k-points, 1 k-point for the optics, 45 empty bands): 14 s on 4 vCPUs (AMD EPYC).", "Together these used 6.7 vCPU-minutes."]}}